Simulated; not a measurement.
{"formula": "CsMn(SCN)3", "space_group": "P2_1/c", "property": "vacancy", "of": {"defect": "C vacancy", "site": ["C", "4e", 0.0369, 0.5961, 0.0758], "charge": 0}, "method": {"name": "r²SCAN supercell, relaxed in a fixed cell", "program": "dft", "known_error": "In 25 pure metals the vacancy's energy was 0.3 eV from the measured one on average and up to 1.1 eV off, and five vacancies other than O's in compounds with a gap were 0.2 to 1.1 eV too low; no alloy or metallic compound was checked, and of magnetic compounds only two oxides, whose O vacancies were 0.3 and 0.9 eV too high."}, "notes": ["It is in an antiferromagnetic supercell of 88 atoms that repeats every 11.4 Å.", "Only the neutral defect was calculated, though in a crystal with a gap a charged one may cost less.", "An element's sites are numbered in the order in which the structure lists them.", "The remaining notes are on the crystal's structure and ground state.", "r²SCAN can choose the wrong magnetic order, or give one to a crystal that really has none."], "caution": "Some of these results are doubtful; see the notes after them.", "structure": {"cell": {"a": 5.681, "b": 13.665, "c": 13.547, "beta": 109.08}, "sites": [["Cs", "4e", 0.071, 0.2206, 0.2148], ["Mn", "2a", 0, 0, 0], ["Mn", "2d", 0.5, 0, 0.5], ["C", "4e", 0.0369, 0.5961, 0.0758], ["C", "4e", 0.3236, 0.5494, 0.738], ["C", "4e", 0.4812, 0.6224, 0.4944], ["N", "4e", 0.1535, 0.0611, 0.426], ["N", "4e", 0.2093, 0.5028, 0.6654], ["N", "4e", 0.2783, 0.5911, 0.4738], ["S", "4e", 0.239, 0.1671, 0.9776], ["S", "4e", 0.2956, 0.6482, 0.0783], ["S", "4e", 0.4797, 0.6157, 0.8383]], "relaxed_in": "r²SCAN", "starting_structure": "a measured one from the Crystallography Open Database"}, "values": {"formation_energy_with_its_atom_put_in_its_element_eV": 1.38, "the_same_with_no_atom_moved_eV": 5.11, "element_as": "graphite (space group P6_3/mmc)", "change_of_net_moment_muB": 2.0}, "ground_state": {"method": "r²SCAN", "program": "dft", "energy_above_hull_meV_per_atom": 175, "magnetic_order": "antiferromagnetic"}, "notes_on_the_results": {"notes": ["Of the sites that DFT relaxed, the cheapest is C1.", "Relaxing moves the nearest atom, N, by 0.07 Å inwards. The distances that shorten by 0.4 Å or more, to under 3.6 Å, are 1 N–S from 2.80 to 1.55 Å, 1 Mn–S from 4.75 to 3.32 Å and 1 C–S from 4.06 to 3.48 Å. One further S atom moves by 1.2 Å.", "The crystal's gap in r²SCAN is 2.52 eV, and the vacancy leaves 2.0 empty states in it, about 2.1 eV above the valence band.", "A learned potential (PET-OMat) gave DFT its first guesses. It also pushed the atoms around this vacancy to look for other minima, and the lowest that it reached in that way led DFT to the form that counts. Such a search can miss a still lower one. From the undistorted crystal, DFT reached the same energy. Also relaxed: another C1 from a pushed guess, at the same energy (its largest move is S's 1.17 Å and its shortest new contact is N–S at 1.55 Å); C3 from the undistorted crystal, 0.10 eV higher (its largest move is S's 1.16 Å and its shortest new contact is N–S at 1.56 Å); another C3 from a pushed guess, 0.11 eV higher (its largest move is S's 1.16 Å and its shortest new contact is N–S at 1.56 Å); C2 from a pushed guess, 0.12 eV higher; another C2 from the undistorted crystal, 0.12 eV higher; another C2 from a pushed guess, 0.20 eV higher; C3 from a pushed guess, 1.40 eV higher; C2 from its first guess, 2.25 eV higher; another C2 from its first guess, 2.25 eV higher; C3 from its first guess, 2.37 eV higher; another C3 from its first guess, 2.37 eV higher.", "The crystal lies above a mixture that has elemental C, so C's chemical potential in it may be above the element's, which would raise the energy by as much.", "The remaining notes are on the crystal's structure and ground state.", "Without a U, the gap in r²SCAN of a compound with moments on an open d shell can be several times too narrow."]}, "run_times": {"this_property": ["The learned potential PET-OMat, relaxations of a supercell with a vacancy (87 atoms, 6 defect positions): 6.3 min on 16 vCPUs (AMD EPYC).", "r²SCAN relaxation in a fixed cell, 17 runs (4 k-points, spin-polarised): from 66 s (88 atoms, 6 steps) to 2.8 min (87 atoms, 10 steps) on 16 vCPUs (AMD EPYC), summing to 32 min.", "r²SCAN single point, 14 runs (spin-polarised): from 23 s (88 atoms, 4 k-points) to 74 s (87 atoms, 4 k-points) on 16 vCPUs (AMD EPYC), summing to 13 min.", "Together these used 14 vCPU-hours.", "Its runs, timed or not, include those on the perfect crystal, but not any shared ones behind its element's energy."]}}